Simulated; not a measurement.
{"formula": "LaEuPd2As2", "space_group": "P-3m1", "property": "relaxed structure and formation energy", "method": {"name": "r²SCAN", "program": "dft", "known_error": "On compounds other than oxides and halides in our tests, it missed measured formation enthalpies by 0.06 eV per atom and volumes by 1.6% on average. Its competing phases and elements may have used any of our builds. Put on one zero, their energies agreed within 0.13 meV per atom in nine of ten, but about one magnetic run in fifty ended in another state."}, "notes": ["A learned potential took the relaxation's first steps, and DFT finished it. No distortion of lower symmetry was looked for, except any that an order of spins or orbitals brings, so the crystal may be unstable against one.", "The hull is built from a list of measured and predicted phases of these elements, in the same method. Most of those were relaxed by a learned potential and then loosely by DFT, which in a few left the potential's cell as it was.", "In our tests the cohesive energies of 22 transition metals missed by 0.4 eV per atom on average, and a compound carries its elements' errors in proportion.", "The states at the Fermi level are averaged over about 0.1 eV.", "Our list of phases has no other structure of this formula, so none was compared.", "r²SCAN puts Eu's filled 4f levels too high, which narrows the gap of a compound of divalent Eu or closes it, and its volume can be 5% too small. It also binds trivalent Eu too weakly, by about 0.6 eV for each Eu atom beyond its usual error, in our test against measurement.", "r²SCAN can choose the wrong magnetic order in a metal."], "caution": "Some of these results are doubtful; see the notes after them.", "values": {"formation_energy_eV_per_atom": -1.288, "energy_above_hull_meV_per_atom": 0, "cohesive_energy_eV_per_atom": 4.63, "band_gap_eV": 0.0, "states_at_fermi_level_per_eV_per_atom": 0.64, "unenhanced_sommerfeld_coefficient_mJ_per_K2_per_mol_of_atoms": 1.51, "density_g_per_cm3": 8.1, "volume_Å3_per_atom": 22.33, "magnetic_order": "antiferromagnetic", "kind_of_order_is_decided_in_this_method": false, "net_moment_μB_per_formula_unit": 0.0, "dimensions_of_bonding": 3, "is_polar": false, "nearest_neighbours_Å": {"Pd–As": 2.51, "Eu–Pd": 3.22, "La–As": 3.22}, "neighbours": {"La": "6 As at 3.22 Å and 6 Pd at 3.26 Å [LaAs₆ octahedron, angles 85 to 95°]", "Eu": "6 Pd at 3.22 Å and 6 As at 3.26 Å [EuAs₆ octahedron, angles 84 to 96°]", "Pd": "3 As at 2.51 Å, 3 Eu at 3.22 Å and 3 La at 3.26 Å [PdAs₃ trigonal plane]", "As": "3 Pd at 2.51 Å, 3 La at 3.22 Å and 3 Eu at 3.26 Å"}, "lowest_mixture_of_other_formulas": [{"formula": "EuPdAs", "space_group": "P6_3/mmc", "share_of_atoms": 0.5, "formation_energy_eV_per_atom": -1.154, "structure_is_from": "the Materials Project"}, {"formula": "LaPdAs", "space_group": "P6_3/mmc", "share_of_atoms": 0.5, "formation_energy_eV_per_atom": -1.398, "structure_is_from": "the Materials Project"}], "energy_above_that_mixture_meV_per_atom": -12}, "structure": {"cell": {"a": 4.348, "c": 8.182}, "sites": [["La", "1a", 0, 0, 0], ["Eu", "1b", 0, 0, 0.5], ["Pd", "2d", "1/3", "2/3", 0.2533], ["As", "2d", "1/3", "2/3", 0.7533]], "relaxed_in": "r²SCAN", "before_relaxation": {"source": "a calculated one from the Open Quantum Materials Database", "space_group": "P-3m1", "cell": {"a": 4.347, "c": 8.203}, "sites": [["La", "1a", 0, 0, 0], ["Eu", "1b", 0, 0, 0.5], ["Pd", "2d", "1/3", "2/3", 0.2548], ["As", "2d", "1/3", "2/3", 0.755]]}}, "notes_on_the_results": {"notes": ["Through its 6 As, La shares faces with 2 Eu, edges with 6 La and 6 Pd, and corners with 12 Eu and 6 Pd. Through its 6 As, Eu shares faces with 2 La, edges with 6 Eu and 6 Pd, and corners with 12 La and 6 Pd. Through its 3 As, Pd shares edges with 3 La and 3 Eu, and corners with 3 La, 3 Eu and 6 Pd (Pd–As–Pd 120°).", "The formation energy is relative to double hcp La, distorted bcc Eu (antiferromagnetic in r²SCAN), fcc Pd (ferromagnetic in r²SCAN, unlike the real metal; the moments lower that metal by about 10 meV per Pd atom) and black As (not its usual form).", "The relaxed crystal is itself among the listed phases, one from OQMD.", "The magnetic order is undecided, since the lowest states are too close to rank with confidence."]}, "run_times": {"relaxation_and_ground_state": ["The learned potential PET-OMat, first guess at the structure, which DFT may not use (6 atoms): 6 s on 4 vCPUs (AMD EPYC).", "r²SCAN single point, 5 runs (spin-polarised): from 9 s (6 atoms, 81 k-points) to 37 s (6 atoms, 864 k-points) on 4 vCPUs, summing to 2.2 min.", "r²SCAN single point, 3 runs (12 atoms, spin-polarised): from 7 s (144 k-points, light settings) to 43 s (432 k-points) on 16 vCPUs, summing to 63 s.", "r²SCAN relaxation (6 atoms, 375 k-points, spin-polarised, 5 steps): 15 s on 16 vCPUs (Intel Xeon).", "r²SCAN single point with band energies (12 atoms, 432 k-points, bands at 258 k-points, spin-polarised): 49 s on 16 vCPUs (Intel Xeon).", "Together these used 43 vCPU-minutes."]}}